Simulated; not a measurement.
{"formula": "Sr3SnO", "space_group": "Pm-3m", "property": "point defect", "of": {"defect": "Sr vacancy"}, "method": {"name": "r²SCAN+rVV10 supercell at one k-point, searched from several starting structures in PBEsol, corrected for its size, and set against HSE06's band edges", "program": "VASP 6.6.1, with our DFT code for the band edges and the permittivity, and pydefect 0.10.1 for the correction", "known_error": "This sort of defect wasn't checked systematically, but donors' levels deeper than 0.1 eV were 0.4 eV from measured ones on average, and anion vacancies' 0.6 eV; formation energies were 0.5 eV off for Schottky and Frenkel pairs, nearly all in halides, and a like calculation of neutral oxygen vacancies was 0.8 eV off; those tests had no host whose gap r²SCAN closes."}, "notes": ["At a charge of 0 or above, the vacancy's holes can bond the anions around it in many ways. So further starting structures brought those anions together, or moved one towards the empty site. The most promising new structures, if any, were also relaxed in r²SCAN+rVV10, and count where it finds them clearly lower. A still lower one isn't ruled out.", "O₂ is taken as no richer than at 1000 K and 1 bar, and all else is at 0 K.", "The values leave out spin–orbit coupling."], "caution": "Some of these results are doubtful; see the notes after them.", "values": {"host_band_gap_eV": 0.16, "stable_charges": [0, -1, -2], "transition_levels": [{"charges": "0/-1", "above_valence_band_eV": 0.0, "below_conduction_band_eV": 0.16, "kind": "shallow acceptor"}, {"charges": "-1/-2", "above_valence_band_eV": 0.0, "below_conduction_band_eV": 0.15, "kind": "shallow acceptor"}], "formation_energy_with_fermi_level_at_valence_band_top_eV": {"0": 0.54, "-1": 0.54, "-2": 0.55}, "formation_energy_with_fermi_level_in_mid_gap_eV": 0.39, "growth_for_these_energies": {"favours_the_defect": "most", "chemical_potentials_from_elements_at_0_K_eV": {"Sr": -1.0}, "in_equilibrium_with": ["solid SrO from the Materials Project", "solid SrSn from the Materials Project"]}, "opposite_growth": {"chemical_potentials_from_elements_at_0_K_eV": {"Sr": 0.0}, "in_equilibrium_with": ["elemental Sr"], "adds_to_formation_energy_eV": 0.99}}, "structure": {"cell": {"a": 5.121}, "sites": [["Sr", "3c", 0, 0.5, 0.5], ["Sn", "1a", 0, 0, 0], ["O", "1b", 0.5, 0.5, 0.5]], "relaxed_in": "r²SCAN+rVV10", "starting_structure": "a calculated one from the Materials Project"}, "ground_state": {"method": "r²SCAN+rVV10", "program": "our DFT code", "energy_above_hull_meV_per_atom": 0, "magnetic_order": "none"}, "notes_on_the_results": {"notes": ["Charges from +2 to −2 were calculated, in a supercell of 50 atoms whose images lie 11.5 Å apart. There, at one mean-value k-point, away from Γ, VASP relaxed 17 defect structures with PBEsol, and then, with r²SCAN+rVV10, the best at each charge that the defect held. A relaxation stops, often at its first step in the second functional, once it is predicted to gain under 4 meV more in the first or 8 meV in the second, and that gain is counted. One that runs out of steps may have up to 50 meV left. The size correction (after Kumagai and Oba) uses a static permittivity of 47, from our DFT code's perturbation theory with r²SCAN. That functional gives this crystal next to no gap, so the permittivity is a rough one, from a coarse k-mesh that avoids the points of high symmetry.", "Aligned by the mean electrostatic potential, HSE06's valence-band top lies 0.12 eV below r²SCAN+rVV10's, and its conduction-band bottom 0.04 eV above r²SCAN+rVV10's, whose gap is 0.00 eV with the supercell's settings. Since its bands meet or nearly do, r²SCAN+rVV10's edges needn't be the same states as HSE06's, so whatever rests on them is rough. Unless it is said below, a deep level stays put while those edges move, so its depth changes by that edge's shift.", "The level (0/−1) is shallow: no deeper state of its hole was found by a search that began in PBEsol, and a hydrogen-like model with a calculated band mass of 0.16 free-electron masses binds it by under 0.01 eV. The level (−1/−2) is shallow: no deeper state of its hole was found by a search that began in PBEsol, and a hydrogen-like model with a calculated band mass of 0.16 free-electron masses binds it by under 0.01 eV.", "At a charge of −2, its 2 nearest O (at first 2.56 Å away) move about 0.15 Å outwards.", "With the Fermi level at the valence-band top, the formation energy is 4.64 eV at a charge of +2 and 4.71 eV at +1. By these runs those charges are never stable, and in a larger cell the defect may not keep them.", "With so narrow a gap in r²SCAN the bands are far from parabolic, so the band mass is rough, and so is a shallow level's depth.", "The remaining notes are on the crystal's structure and ground state.", "The ground state's bands, in r²SCAN+rVV10, touch or overlap only slightly, and that functional can close a real gap."]}, "run_times": {"this_property": ["Our DFT code, r²SCAN single point, 2 runs (5 atoms): 6 s (5×5×5 k-mesh) and 9 s (686 k-points) on 4 vCPUs (AMD EPYC).", "Our DFT code, r²SCAN single point with band energies, 4 runs (5 atoms): from 5 s (128 k-points, bands at 4 k-points) to 22 s (500 k-points, bands at 204 k-points) on 4 vCPUs (AMD EPYC), summing to 47 s.", "Our DFT code, HSE06 single point (5 atoms, 108 k-points): 8 s on 16 vCPUs (AMD EPYC).", "Our DFT code, HSE06 single point with band energies, 3 runs (5 atoms, 108 k-points, bands at 2 k-points): 16 to 23 s each on 16 vCPUs (AMD EPYC), summing to 59 s.", "Our DFT code, r²SCAN DFPT permittivity and Born charges with their ground state (5 atoms, 54 k-points): 31 s on 4 vCPUs (AMD EPYC).", "Our DFT code, r²SCAN DFPT Γ-point phonons with their ground state (5 atoms, 54 k-points): 1.8 min on 4 vCPUs (AMD EPYC).", "pydefect, finite-size charge corrections, 16 runs: 2 to 3 s each on 4 vCPUs, summing to 37 s.", "Its runs, timed or not, include those on the perfect crystal, and any on an element, but not those behind its hull of competing phases."]}}